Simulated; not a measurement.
{"material": "amorphous SiO₂/largely crystalline HfO₂ with an oxide layer of 75% Ge and 25% Mg", "family": "dipole layers between amorphous silica and largely crystalline hafnia", "design": {"dopant": "Mg", "codopant": "Ge", "share": 75}, "added_cations_1e14_per_cm2": {"Ge": 5.44, "Mg": 1.81}, "method": "Learned potentials made this structure. NEP89 quenched the two films, and PET-MAD relaxed them, and then, with every mass set to 25 u, melted the middle of the stack at 5000 K, held it at 3200 K for 4.5 ps, cooled it to 1400 K in 9 ps and then to 100 K, and relaxed it. r²SCAN at 500 eV (PAW, Γ point, dipole correction) then relaxed it for up to 12 steps, towards 0.12 eV/Å. Atoms tagged 0 stayed where the potentials put them, and those tagged 2 moved as one body. The undoped stacks' and crystalline oxides' values were calculated beforehand in the DFT code, with the same PAW files. A threshold shift is the vacuum step of a blank, which is the same stack with a layer of HfO₂, less this stack's.", "check_against_measurements": "This method missed its check: for six elements, differences between mean shifts were 0.32 V off, where 0.25 was allowed and predicting no change gives 0.44. That supports a large change's direction, and not its size. The other quantities are unchecked. No measured shift was compared for Ge.", "limits": "There is no silicon channel, gate metal or fixed charge, and the layer was put at the interface by hand. The potentials have no explicit long-range electrostatics. PET-MAD's energies favour large dipoles more than r²SCAN's do, so it probably exaggerates differences between layers. The slab's free faces can set its gap. The melt's height is fixed by an assumed volume for each oxide, which the added thickness mostly repeats.", "note": "This is one small glass. Its step scatters from glass to glass by 0.6 to 1.2 V, depending on the layer, so only the mean of many is a prediction. A state's shares are as the DFT code divides it among the atoms, and another division would give other shares.", "zero_of_the_shifts": "The blank only adds HfO₂ to HfO₂, which should shift nothing, yet its vacuum step lies 0.26 ± 0.05 V from that of the stack with no layer, for an unknown cause. So the zero of these shifts is unsure by about that much, and those from the blank were mostly more negative than the measured ones. This layer's mean shift is negative from the blank and positive from the stack with no layer, so the calculation doesn't show which way it moves a threshold.", "threshold_shift_of_all_cells_V": {"mean": -0.193, "standard_error": 0.07, "cells": 127, "mean_from_the_stack_with_no_layer": 0.063}, "r2SCAN": {"vacuum_step_hafnia_less_silica_eV": -2.176, "slab_gap_eV": 3.347, "highest_filled_state_shares": {"Si": 0.04, "O": 0.95, "Hf": 0.0, "Mg": 0.01, "Ge": 0.0}, "lowest_empty_state_shares": {"Si": 0.0, "O": 0.44, "Hf": 0.42, "Mg": 0.0, "Ge": 0.14}, "threshold_shift_V": 0.344, "largest_force_left_eV_per_angstrom": 0.112, "dopants": {"Ge": {"effective_coordination_number": 4.1, "oxygen_bond_angstrom": 1.764, "share_of_its_oxygens_on_Si": 0.39, "share_of_its_oxygens_on_Hf": 0.52}, "Mg": {"effective_coordination_number": 3.72, "oxygen_bond_angstrom": 1.981, "share_of_its_oxygens_on_Si": 0.62, "share_of_its_oxygens_on_Hf": 0.5}}, "Si_O_Si_bridges": 40, "oxygens_on_one_Si": 16, "O_O_bonds": 0}, "structure_from_the_learned_potentials": {"cell_angstrom": [10.5, 10.5, 29.0], "elements": "Si O O O O Si O Si O O O O O O O O Si O O O O Si Si O Si Si Si Si O O O O O O O O O Si O O O Si Si O O O Si O Si Si Si Si O O Si O O O O O O O Si Si O O Si Si O Si O O Hf O O O Hf O O Hf O Hf Hf Hf O O O Hf Hf Hf O O O O O O O O O O O Hf O Hf Hf O O O Hf Hf O Hf O Hf O O O O O Hf Hf O O O O O Hf O O O O Hf Hf O Hf O O O O O O O Hf Hf O Mg O Ge Ge O O Mg O O O O O O Ge Ge O O O Ge O Ge", "tags": "1111100110011010000000000111011101111111110010011001101101101011000000012121111111212112121212121221222211211111112122222122211122122111222212221111111111111111111111", "positions_angstrom": [[2.51, 9.65, 10.862], [6.228, 4.286, 11.401], [8.77, 9.762, 13.305], [2.104, 8.201, 10.341], [3.926, 10.334, 10.421], [8.188, 0.898, 6.864], [1.486, 5.811, 5.215], [5.898, 1.096, 13.298], [0.899, 6.544, 12.128], [5.612, 6.841, 7.212], [10.018, 4.666, 8.474], [8.474, 3.466, 10.272], [2.586, 6.6, 14.132], [2.063, 1.444, 7.835], [8.524, 9.347, 10.638], [3.98, 1.221, 5.886], [5.26, 0.381, 6.457], [0.76, 6.857, 7.53], [5.217, 0.581, 8.058], [10.128, 4.132, 5.968], [8.543, 2.496, 7.191], [6.962, 6.324, 8.01], [1.515, 7.2, 6.124], [6.756, 0.891, 6.052], [4.861, 9.972, 9.166], [2.021, 6.724, 11.028], [9.682, 2.42, 10.569], [9.948, 7.77, 16.78], [9.312, 0.175, 5.89], [4.578, 4.953, 13.411], [10.362, 5.437, 14.439], [3.535, 6.62, 11.727], [3.102, 7.544, 6.338], [9.58, 6.206, 16.969], [5.238, 2.468, 12.852], [5.877, 9.786, 19.868], [6.228, 9.405, 9.757], [1.288, 2.783, 12.768], [1.423, 0.13, 10.194], [10.302, 1.733, 9.218], [6.768, 5.48, 9.36], [5.749, 4.011, 12.877], [1.259, 4.335, 5.929], [4.125, 8.691, 8.473], [1.702, 5.722, 9.761], [7.865, 5.227, 7.145], [2.407, 1.551, 6.205], [6.703, 0.285, 12.177], [1.501, 5.45, 14.37], [0.943, 5.465, 8.352], [9.067, 4.085, 7.224], [7.717, 9.167, 9.202], [8.378, 5.844, 11.49], [0.387, 9.993, 7.754], [8.279, 10.394, 11.877], [0.852, 8.17, 17.464], [1.448, 0.438, 5.509], [9.053, 1.251, 11.517], [5.678, 2.739, 19.804], [7.754, 7.709, 8.443], [0.426, 3.091, 11.428], [8.077, 10.421, 8.209], [7.557, 4.816, 10.631], [3.964, 6.453, 13.291], [0.643, 8.482, 5.572], [5.111, 9.277, 6.133], [0.287, 9.986, 6.131], [4.492, 8.036, 7.016], [2.027, 2.975, 5.471], [0.948, 0.635, 8.756], [1.867, 4.512, 7.432], [2.6, 1.821, 12.575], [8.412, 9.651, 22.246], [8.59, 2.728, 20.16], [4.531, 9.644, 23.732], [6.053, 0.898, 17.951], [9.963, 0.895, 19.664], [7.018, 4.112, 13.902], [8.885, 8.243, 17.98], [2.611, 5.917, 17.839], [4.937, 8.938, 16.615], [4.719, 8.032, 19.684], [0.577, 0.89, 23.343], [2.107, 9.667, 18.43], [7.297, 0.902, 21.963], [8.721, 6.19, 19.991], [0.823, 6.274, 19.673], [5.828, 0.897, 23.357], [7.582, 6.173, 18.024], [3.169, 6.135, 22.252], [3.389, 9.713, 20.099], [1.722, 9.637, 23.771], [1.659, 5.322, 16.03], [4.531, 6.139, 23.734], [4.004, 6.034, 20.016], [1.723, 6.135, 23.771], [0.295, 1.929, 13.725], [6.976, 6.151, 23.785], [1.726, 2.636, 23.77], [0.714, 9.536, 19.886], [4.581, 4.395, 21.769], [0.579, 7.888, 23.348], [4.577, 0.892, 21.771], [0.578, 4.388, 23.347], [2.037, 2.529, 18.463], [3.333, 0.831, 18.036], [4.534, 2.647, 23.726], [6.35, 4.872, 18.926], [10.294, 4.36, 16.372], [10.126, 7.838, 19.73], [0.856, 0.804, 18.17], [4.667, 0.935, 19.587], [0.588, 2.644, 19.886], [10.101, 4.475, 19.678], [9.824, 0.902, 21.759], [3.205, 2.383, 20.158], [9.828, 7.896, 21.764], [4.581, 7.887, 21.774], [9.781, 9.651, 23.717], [5.828, 4.397, 23.359], [8.414, 6.151, 22.252], [3.12, 7.849, 18.47], [7.299, 7.899, 21.966], [6.977, 2.648, 23.779], [6.974, 9.649, 23.776], [8.63, 9.643, 20.104], [7.274, 2.696, 18.486], [6.476, 7.679, 18.78], [2.05, 0.887, 21.955], [9.782, 6.146, 23.725], [8.831, 4.17, 18.034], [8.412, 2.652, 22.248], [3.167, 9.638, 22.254], [8.498, 0.987, 18.295], [7.333, 9.732, 18.426], [0.996, 4.364, 18.145], [9.826, 4.399, 21.763], [2.055, 7.886, 21.962], [7.299, 4.404, 21.968], [2.051, 4.387, 21.957], [7.438, 9.726, 16.154], [9.785, 2.647, 23.719], [5.83, 7.895, 23.361], [3.167, 2.639, 22.249], [6.835, 1.381, 14.634], [5.642, 0.148, 16.053], [9.646, 8.235, 15.283], [0.693, 1.35, 15.318], [5.21, 7.376, 15.898], [9.889, 0.363, 15.845], [4.672, 0.252, 14.02], [9.679, 6.182, 12.73], [4.085, 6.244, 16.623], [1.141, 2.671, 16.355], [2.146, 0.333, 15.089], [3.568, 4.146, 18.393], [6.774, 6.624, 16.285], [4.992, 7.441, 14.102], [7.398, 3.026, 15.193], [8.788, 9.77, 15.059], [9.084, 3.074, 15.469], [2.503, 9.596, 12.493], [6.578, 3.251, 16.674], [4.813, 4.39, 19.724], [1.857, 4.107, 13.511], [2.949, 0.4, 13.54]]}, "structure_after_r2SCAN": {"cell_angstrom": [10.5, 10.5, 29.0], "elements": "Si O O O O Si O Si O O O O O O O O Si O O O O Si Si O Si Si Si Si O O O O O O O O O Si O O O Si Si O O O Si O Si Si Si Si O O Si O O O O O O O Si Si O O Si Si O Si O O Hf O O O Hf O O Hf O Hf Hf Hf O O O Hf Hf Hf O O O O O O O O O O O Hf O Hf Hf O O O Hf Hf O Hf O Hf O O O O O Hf Hf O O O O O Hf O O O O Hf Hf O Hf O O O O O O O Hf Hf O Mg O Ge Ge O O Mg O O O O O O Ge Ge O O O Ge O Ge", "tags": "1111100110011010000000000111011101111111110010011001101101101011000000012121111111212112121212121221222211211111112122222122211122122111222212221111111111111111111111", "positions_angstrom": [[2.484, 9.536, 10.769], [6.126, 4.099, 11.31], [8.726, 9.572, 13.171], [2.097, 8.101, 10.209], [3.905, 10.275, 10.427], [8.188, 0.898, 6.864], [1.486, 5.811, 5.215], [5.764, 0.888, 13.211], [0.732, 6.592, 12.045], [5.612, 6.841, 7.212], [10.018, 4.666, 8.474], [8.422, 3.426, 10.217], [2.408, 6.275, 14.151], [2.063, 1.444, 7.835], [8.542, 9.269, 10.575], [3.98, 1.221, 5.886], [5.26, 0.381, 6.457], [0.76, 6.857, 7.53], [5.217, 0.581, 8.058], [10.128, 4.132, 5.968], [8.543, 2.496, 7.191], [6.962, 6.324, 8.01], [1.515, 7.2, 6.124], [6.756, 0.891, 6.052], [4.861, 9.972, 9.166], [1.913, 6.684, 11.007], [9.584, 2.345, 10.531], [9.567, 7.287, 16.607], [9.312, 0.175, 5.89], [4.481, 4.777, 13.329], [10.262, 5.106, 14.384], [3.394, 6.538, 11.768], [3.102, 7.544, 6.338], [9.29, 5.711, 16.856], [5.108, 2.265, 12.765], [5.505, 9.229, 19.655], [6.23, 9.4, 9.741], [1.188, 2.517, 12.708], [1.409, 0.071, 10.172], [10.262, 1.686, 9.202], [6.756, 5.486, 9.368], [5.633, 3.811, 12.782], [1.259, 4.335, 5.929], [4.125, 8.691, 8.473], [1.676, 5.634, 9.775], [7.865, 5.227, 7.145], [2.407, 1.551, 6.205], [6.62, 0.104, 12.116], [1.39, 5.075, 14.386], [0.943, 5.465, 8.352], [9.067, 4.085, 7.224], [7.711, 9.158, 9.167], [8.216, 5.699, 11.617], [0.387, 9.993, 7.754], [8.207, 10.285, 11.8], [0.442, 7.759, 17.296], [1.448, 0.438, 5.509], [8.904, 1.189, 11.465], [5.348, 2.128, 19.732], [7.754, 7.709, 8.443], [0.333, 2.952, 11.416], [8.077, 10.421, 8.209], [7.469, 4.733, 10.635], [3.795, 6.247, 13.306], [0.643, 8.482, 5.572], [5.111, 9.277, 6.133], [0.287, 9.986, 6.131], [4.492, 8.036, 7.016], [2.027, 2.975, 5.471], [0.948, 0.635, 8.756], [1.867, 4.512, 7.432], [2.501, 1.568, 12.492], [8.018, 9.066, 22.104], [8.203, 2.092, 20.022], [4.137, 9.059, 23.59], [5.68, 0.455, 17.77], [9.546, 0.334, 19.522], [6.881, 3.863, 13.834], [8.483, 7.743, 17.786], [2.444, 5.345, 17.807], [5.006, 8.476, 16.848], [4.377, 7.477, 19.532], [0.183, 0.304, 23.201], [1.702, 9.118, 18.338], [6.903, 0.317, 21.821], [8.364, 5.626, 19.854], [0.444, 5.786, 19.591], [5.434, 0.312, 23.214], [7.261, 5.523, 17.94], [2.775, 5.55, 22.11], [3.02, 9.15, 19.98], [1.328, 9.052, 23.628], [1.524, 4.827, 16.008], [4.137, 5.554, 23.592], [3.63, 5.438, 19.827], [1.33, 5.549, 23.628], [0.191, 1.615, 13.623], [6.582, 5.566, 23.642], [1.332, 2.051, 23.628], [0.323, 8.98, 19.79], [4.187, 3.81, 21.626], [0.185, 7.303, 23.205], [4.183, 0.307, 21.629], [0.184, 3.802, 23.204], [1.673, 1.971, 18.355], [2.952, 0.256, 17.912], [4.14, 2.062, 23.583], [6.047, 4.249, 18.895], [10.103, 3.925, 16.294], [9.694, 7.327, 19.581], [0.478, 0.271, 18.08], [4.295, 0.37, 19.434], [0.204, 2.102, 19.752], [9.826, 3.975, 19.574], [9.43, 0.316, 21.617], [2.848, 1.832, 20.036], [9.434, 7.311, 21.621], [4.187, 7.302, 21.632], [9.387, 9.066, 23.575], [5.434, 3.812, 23.216], [8.02, 5.566, 22.11], [2.76, 7.323, 18.324], [6.905, 7.314, 21.824], [6.583, 2.063, 23.636], [6.58, 9.063, 23.633], [8.224, 9.048, 19.95], [6.93, 2.124, 18.374], [6.15, 6.993, 18.758], [1.656, 0.302, 21.813], [9.389, 5.56, 23.583], [8.608, 3.629, 17.953], [8.018, 2.066, 22.105], [2.773, 9.053, 22.111], [8.112, 0.385, 18.123], [6.895, 9.138, 18.165], [0.776, 3.88, 18.095], [9.432, 3.814, 21.62], [1.661, 7.301, 21.82], [6.905, 3.819, 21.826], [1.657, 3.802, 21.815], [7.172, 9.348, 15.881], [9.391, 2.062, 23.577], [5.436, 7.309, 23.219], [2.773, 2.054, 22.106], [6.661, 1.124, 14.567], [5.37, -0.278, 15.881], [9.28, 7.753, 15.093], [0.511, 0.924, 15.182], [5.071, 6.936, 15.947], [9.752, -0.118, 15.697], [4.546, 0.002, 13.92], [9.585, 6.107, 12.784], [3.964, 5.773, 16.643], [0.905, 2.197, 16.294], [2.019, -0.007, 14.978], [3.34, 3.512, 18.239], [6.615, 6.146, 16.176], [4.756, 7.236, 14.207], [7.221, 2.744, 15.104], [8.582, 9.384, 14.89], [8.915, 2.686, 15.332], [2.419, 9.352, 12.39], [6.418, 2.981, 16.599], [4.486, 3.764, 19.632], [1.795, 3.796, 13.485], [2.824, 0.142, 13.442]]}, "run_times": ["melt and quench of 2 cells with the learned potential PET-MAD, 64 runs (166 atoms): 1,960 to 6,501 s each on 4 vCPUs (AMD EPYC, Intel Xeon).", "r²SCAN relaxation, 128 runs (166 atoms): 92 to 930 s each on 16 vCPUs (AMD EPYC, Intel Xeon).", "HSE06 single point, 4 runs (166 atoms): 463 to 975 s each on 16 vCPUs (AMD EPYC, Intel Xeon)."]}